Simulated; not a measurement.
{"material": "amorphous Ge₃₅Sn₁₂S₅₃", "nominal_atomic_percent": {"Ge": 35.0, "S": 53.0, "Sn": 12.0}, "how_its_cells_were_made": "A learned potential (a NEP) cooled 6 melts of about 100 atoms (starting temperature 1200 K) at 0.7 K/ps, under 0.3 GPa, and another, PET-MAD, annealed them. VASP, in r²SCAN+rVV10 without spin, then relaxed each glass's atoms and volume at 0 K. The melts were cooled under a load, which was chosen to bring six trial glasses near their measured densities. So fast a quench leaves more disorder than a real glass has, and the composition may really crystallise or unmix.", "cell": "Number 5 of 6. One cell's values scatter about the glass's.", "atoms_in_the_cell": {"Ge": 35, "S": 53, "Sn": 12}, "structure": {"method": "A learned potential's quench, last relaxed in r²SCAN+rVV10 by our DFT code.", "cubic_cell_side_angstrom": 13.409, "positions_angstrom": {"Ge": [[6.53, 13.41, 10.21], [10.22, 8.48, 3.47], [5.09, 10.55, 5.79], [0.94, 8.83, 10.44], [3.64, 9.77, 7.67], [8.45, 2.12, 13.13], [3.23, 4.56, 1.43], [7.83, 8.02, 8.37], [0.5, 11.67, 7.96], [12.94, 10.38, 12.76], [7.06, 2.24, 2.69], [4.87, 13.26, 8.36], [10.3, 6.53, 9.88], [4.6, 4.88, 3.42], [10.09, 1.39, 6.47], [7.31, 9.74, 1.34], [10.81, 2.19, 2.55], [12.79, 12.98, 1.59], [9.88, 8.43, 12.46], [8.4, 1.4, 9.35], [3.84, 7.5, 8.85], [1.02, 2.7, 9.79], [11.41, 0.08, 11.57], [1.16, 2.28, 3.01], [0.17, 12.7, 10.23], [3.86, 2.7, 11.74], [7.02, 4.26, 0.83], [7.43, 11.98, 12.93], [2.39, 5.43, 8.03], [4.72, 12.3, 2.72], [7.07, 0.21, 4.94], [4.46, 7.73, 1.24], [12.81, 12.48, 5.11], [4.23, 1.54, 4.93], [3.85, 6.72, 4.85]], "S": [[10.49, 3.14, 0.6], [2.26, 4.24, 10.85], [13.32, 8.23, 12.53], [5.91, 3.42, 4.48], [7.55, 8.32, 12.86], [8.71, 5.74, 8.5], [11.11, 11.09, 11.8], [7.48, 11.34, 10.59], [3.66, 11.49, 9.14], [9.21, 2.84, 3.99], [9.13, 2.91, 10.88], [10.11, 6.36, 2.69], [9.76, 8.69, 9.92], [9.2, 13.37, 13.22], [11.62, 5.49, 5.84], [9.31, 8.55, 5.53], [1.95, 6.51, 5.91], [10.88, 13.38, 2.63], [12.4, 2.76, 10.67], [13.06, 10.78, 1.53], [4.79, 4.37, 13.19], [2.39, 6.57, 1.21], [9.23, 12.82, 5.39], [2.4, 3.08, 4.64], [1.98, 0.72, 10.09], [10.09, 5.88, 12.01], [0.89, 13.39, 6.66], [8.01, 2.27, 7.35], [9.61, 9.99, 1.97], [5.69, 7.05, 6.08], [4.46, 1.01, 2.05], [6.84, 11.95, 3.25], [3.97, 8.56, 3.46], [3.01, 7.9, 10.98], [6.11, 6.16, 2.25], [11.85, 11.03, 7.01], [1.45, 9.78, 6.9], [0.72, 3.27, 7.67], [3.92, 1.72, 7.41], [6.02, 7.62, 9.87], [10.24, 0.21, 8.79], [3.87, 11.12, 1.1], [1.59, 3.11, 0.97], [12.43, 6.09, 9.4], [3.59, 11.95, 4.7], [5.58, 3.12, 10.17], [12.55, 2.96, 3.76], [6.29, 12.16, 6.94], [13.14, 0.65, 13.17], [1.32, 11.14, 11.58], [1.17, 0.06, 2.92], [12.41, 8.64, 4.08], [5.87, 0.28, 12.35]], "Sn": [[6.52, 8.77, 4.24], [9.34, 11.41, 7.65], [12.77, 5.95, 3.55], [5.08, 4.12, 7.82], [11.78, 8.21, 6.64], [11.67, 3.79, 8.11], [3.16, 13.41, 13.36], [1.27, 10.37, 4.34], [5.41, 9.5, 11.56], [12.78, 5.04, 11.93], [7.35, 4.93, 11.24], [9.15, 5.48, 5.06]]}}, "density": {"method": "The volume that VASP's r²SCAN+rVV10 gave after the learned potential's quench.", "known_error": "It was about 4% under the measured density in 32 chalcogenide glasses and films.", "g_per_cm3": 3.9}, "thermal_conductivity": {"method": "Calculated by the harmonic theory of Allen and Feldman, in r²SCAN+rVV10 without spin, by our plane-wave PAW DFT code. That relaxed the cell's atoms again at its volume, to 0.003 eV/Å, and found its force constants by perturbation theory, at 300 eV and Γ. They were interpolated to 4×4×4 wavevectors. The long-ranged forces of the Born charges are left out in this cell, and the levels there are smeared by 0.05 eV. A mode's diffusivity sums its couplings to the others by the heat flux, and we gave that sum's delta function a Gaussian's standard deviation of 0.53 meV, which is four spacings of the lower half of the modes. The modes have Bose–Einstein statistics, and the structure is frozen at every temperature. Anharmonicity, the long free paths of sound waves, any electrons' heat and a film's interfaces are left out.", "known_error": "It usually reads low, and it failed its check on changes. For about 35 chalcogenide glasses and films at room temperature, it gave a median of about 0.75 of the measured value, and 0.6 to 1.15 for eight in ten. Most bulk selenides read about 0.7, as did Ge₂Sb₂Te₅, the best-measured film, while one laboratory's films and two Te-rich glasses mostly read high. It followed the changes among bulk Ge–Ga–Se glasses, but among like tellurides it did worse than assuming none. Other temperatures are unchecked, and many such glasses soften or crystallise below 600 K.", "at_300_k_w_per_m_k": 0.233, "along_x_y_and_z_at_300_k_w_per_m_k": [0.244, 0.215, 0.239], "by_temperature_w_per_m_k": {"100 K": 0.191, "150 K": 0.213, "200 K": 0.224, "250 K": 0.229, "300 K": 0.233, "400 K": 0.236, "500 K": 0.238, "600 K": 0.239}, "notes_on_the_results": {"cautions": ["Its response to a field was very uneven, or off by over 10% by the program's estimate, so it was run again without the field."]}}, "run_times": ["r²SCAN+rVV10 relaxation, perturbation theory with a field and Allen–Feldman sums in our DFT code (100 atoms): 641 s on 16 vCPUs (AMD EPYC).", "r²SCAN+rVV10 relaxation, perturbation theory and Allen–Feldman sums in our DFT code (100 atoms): 542 s on 16 vCPUs (AMD EPYC)."]}